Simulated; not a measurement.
{"formula": "LaY3Pt2", "space_group": "Pmc2_1", "property": "plasma frequency and Fermi velocity", "method": {"name": "r²SCAN", "program": "The DFT code and BoltzTraP2 26.3.1", "known_error": "In our tests on 28 metals, its plasma frequencies missed the measured ones by 13% in the median and were mostly too high, most of all in the magnets Fe and FeSn, at 1.7 and 2.6 times the measured."}, "notes": ["BoltzTraP2 interpolated the bands from 770 irreducible k-points. The sums over the Fermi surface are at 300 K, without spin–orbit coupling. The plasma frequency is Drude's, unscreened. All electrons are taken to have one mean free path λ, which isn't calculated. Correlations that make electrons heavier are left out."], "values": {"plasma_frequency_eV": 2.11, "rms_fermi_velocity_1e5_m_per_s": 2.26, "resistivity_times_mean_free_path_1e-16_ohm_m2": 27.3, "lowest_plasma_frequency_eV": 1.62, "highest_plasma_frequency_eV": 2.54, "resistivity_times_mean_free_path_along_best_axis_1e-16_ohm_m2": 20.1, "resistivity_times_mean_free_path_along_worst_axis_1e-16_ohm_m2": 40.5}, "structure": {"cell": {"a": 4.853, "b": 8.93, "c": 7.219}, "sites": [["La", "2a", 0, 0.0821, 0], ["Y", "2a", 0, 0.3405, 0.3643], ["Y", "2b", 0.5, 0.1752, 0.6444], ["Y", "2b", 0.5, 0.4212, 0.0155], ["Pt", "2a", 0, 0.3419, 0.7623], ["Pt", "2b", 0.5, 0.1678, 0.2552]], "relaxed_in": "r²SCAN", "starting_structure": "a calculated one from the Alexandria database"}, "ground_state": {"method": "r²SCAN", "program": "dft", "energy_above_hull_meV_per_atom": 11, "magnetic_order": "none"}, "notes_on_the_results": {"notes": ["The plasma frequency is 2.54 eV along a, 2.08 along b and 1.62 along c, with a root mean square of 2.11. On their own k-mesh, these sums have 0.87 states per eV and atom at the Fermi level.", "The resistivity times λ is 20.1 × 10⁻¹⁶ Ω m² along a, 28.3 along b and 40.5 along c, with a harmonic mean of 27.3."]}, "run_times": {"this_property": ["r²SCAN single point with band energies, 7 runs (12 atoms, 144 k-points): from 18 s (bands at 54 k-points) to 67 s (bands at 770 k-points) on 16 vCPUs (AMD EPYC), summing to 4.9 min.", "BoltzTraP2, band interpolation and Boltzmann transport, 4 runs (12 atoms, 9 bands): from 3 s (54 irreducible k-points) to 5 s (770 irreducible k-points) on 4 vCPUs (AMD EPYC), summing to 15 s.", "Together these used 80 vCPU-minutes."]}}